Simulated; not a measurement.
{"title": "Dissociative adsorption, on bare α-Al₂O₃(0001): AlCl₃ monomer dissociates at its bond to Cl", "sort": "dissociative adsorption", "process": "Steps of this sort occur in chemical vapour and atomic layer deposition. These molecules and this surface are one of many combinations that were calculated for comparison, and need not be a working process.", "equation": "AlCl₃ → AlCl₂* + Cl*", "notation": "A star marks what is bound to the surface. AlCl₃ arrives as a monomer. Such compounds can form dimers or chains, and the energies leave out what it takes to part those.", "surface": "bare α-Al₂O₃(0001)", "molecules": ["AlCl₃, aluminium trichloride"], "series": [{"series": "on several surfaces: AlCl₃ monomer dissociates at its bond to Cl", "what_changes": "the surface", "here": "bare α-Al₂O₃(0001)"}, {"series": "on bare α-Al₂O₃(0001): MCl₃ dissociates at its bond to Cl", "what_changes": "the central atom M", "here": "Al (monomer)"}, {"series": "on bare α-Al₂O₃(0001): AlL₃ dissociates at its bond to L", "what_changes": "the ligand L", "here": "Cl (monomer)"}], "method": {"slab": "The slab was cut from the bulk crystal, with 4 Al–O₃–Al layers, of which the lowest is held. Its back is bare and relaxed. The cell has r²SCAN+rVV10's own lattice constants. For this record DFT relaxed all but the 35 held atoms of the slab's 140 (Al₅₆O₈₄), in a periodic cell of 12.58 by 12.58 Å at 120° (1.37 nm²) that is 22.5 Å high.", "dft": "Plane-wave PAW DFT in our DFT code, with a cutoff of 540 eV (around which the plane waves fade out), the Γ point alone, Gaussian smearing of 0.01 eV and a dipole correction. Each gas is one molecule in a box, at the same cutoff. Structures were converged on r²SCAN+rVV10's own forces, to 0.03 eV/Å unless a doubt says otherwise, by our optimiser, in which a learned potential only chooses the next point. Each energy is then a single point with a search for lower electronic states, magnetic ones included. The values in HSE06-D3(BJ), rev-vdW-DF2, RPBE and ωB97M-V are such single points on r²SCAN+rVV10's structures, and not those methods' own minima or saddles. RPBE has no dispersion term, so can put a state that dispersion binds, as it does a large adsorbed molecule, far too high.", "search": "Paths were searched with the potential PET-MAD (PET-MAD-S 1.6, learned from r²SCAN without spin), with D3(BJ) added. From 6 choices of reacting atoms it relaxed 160 poses with the bonds half made, tried to climb from 5 of them to saddles, and drove the bonds from 52 other starts, and found 52 paths, repeats included. The choices were of these sorts: with the molecule's Al brought to an O atom bonded to three Al, and its Cl to an Al atom bonded to three O, across the bond between those; with the molecule's Al brought to an O atom bonded to three Al, and its Cl to an Al atom bonded to three O. A second learned potential made 71 further searches for saddles and relaxed 200 poses of the adsorbed gas. 2 of the lowest paths were then tried in DFT. The record gives one that runs downhill from the gas if there is one, and otherwise the lowest, preferring those without side reactions. A lower path, or another reaction altogether, may exist. Any barrier between the gas and the path's start wasn't searched for in DFT.", "zero_point_terms": "They are harmonic, from the vibrations of 12 atoms at and around the reacting bonds, with all the others held. Each is for r²SCAN+rVV10's own states, and needn't suit a method whose value is between others."}, "known_errors": ["This sort of step missed our check against measurements. Against 2 measured activation energies of water's and methanol's sticking on Si(001), with zero-point terms added, r²SCAN+rVV10 was off by 0.45 eV on average (123% of their mean size), and too low in each. On the same structures the error was 0.27 eV (74%) in HSE06-D3(BJ), 0.33 eV (92%) in rev-vdW-DF2, 0.15 eV (40%) in RPBE. An apparent activation energy of sticking is only a rough measure of the saddle's energy from the gas. No precursor was checked.", "In 97 random steps of this kind, searched with one potential, a second search with twice the tries found a path more than 0.1 eV lower, or one with no barrier, in 16, where barriers averaged 0.9 eV. Three slower ones hadn't ended, and neither search can find a mechanism that wasn't among its routes.", "On our structures, mostly of non-metals, VASP's single points repeated 133 of r²SCAN+rVV10's barriers to 0.008 eV on average (1% of their mean size), and 159 reaction energies to 0.012 eV (1%). A finer k-mesh moved such values by under 0.01 eV on average (under 1%), and by 0.17 eV at most.", "Energies are electronic ones, extrapolated to no smearing, with no zero-point, thermal or entropy terms and no spin–orbit coupling. They hold for this slab and coverage, and the slab's size wasn't varied for this case."], "reacting_bonds": {"site_and_mechanism": "with the molecule's Al brought to an O atom bonded to three Al, and its Cl to an Al atom bonded to three O", "bonds_to_form": ["Al141–O125", "Cl142–Al134"], "bonds_to_break": ["Al141–Cl142"]}, "outcome": "No stable product was found. The atoms were dragged into the product's bonding, and fell out of it when they were let go.", "values": [{"quantity": "barrier", "definition": "No saddle was found, in r²SCAN+rVV10. The other methods didn't test that.", "eV": null}, {"quantity": "adsorption energy", "definition": "The energy of the path's start less that of the reactants apart. It's negative where the gas binds, before it reacts. Only places near the reacting sites were searched.", "eV": {"r²SCAN+rVV10": -5.7, "HSE06-D3(BJ)": -5.88, "rev-vdW-DF2": -5.29, "RPBE": -4.11, "ωB97M-V": -5.67}, "agreement": "The slab's 4 methods with dispersion agree on the sign, and span 0.59 eV, or 10% of r²SCAN+rVV10's value. RPBE, without dispersion, has the same sign as r²SCAN+rVV10.", "zero_point_term_to_add_eV": {"r²SCAN+rVV10": 0.04}}], "states": {"about": "All of these are r²SCAN+rVV10's, unless a key names another method. An atom's number is its place in the cell, and a bonded neighbour is any atom within about 1.3 times the sum of the covalent radii, which at a saddle can be a mere contact. Energies count from the surface before the step, with any arriving gas far away. A slab's gap and edges are those of the whole thin slab at its k-points, surface states and underside included, so they aren't the material's own. Where a molecule has no bound empty level, its LUMO is a state of its box. The dipole is the whole cell's, and is positive where its positive end is on top.", "in_order": [{"state": "the surface before the step", "is": "a minimum", "bonded_neighbours_Å": {"O125": "Al138 1.69, Al111 1.80, Al104 1.89", "Al134": "O113 1.69, O121 1.69, O132 1.69"}, "bader_charges_e": {"O125": -1.71, "Al134": 2.55}, "gap_eV": {"r²SCAN+rVV10": 5.37, "HSE06-D3(BJ)": 6.18}, "band_edges_from_the_vacuum_eV": {"r²SCAN+rVV10": {"highest_filled": -6.65, "lowest_empty": -1.28}, "HSE06-D3(BJ)": {"highest_filled": -7.37, "lowest_empty": -1.19}}, "dipole_e_Å": 0.01}, {"state": "the arriving gas", "is": "a molecule of AlCl₃", "lengths_Å": {"Al141–Cl142": 2.07}, "bonded_neighbours_Å": {"Al141": "Cl143 2.07, Cl144 2.07, Cl142 2.07", "Cl142": "Al141 2.07"}, "bader_charges_e": {"Al141": 2.44, "Cl142": -0.81}, "homo_lumo_gap_eV": {"r²SCAN+rVV10": 6.51, "HSE06-D3(BJ)": 7.14}}, {"state": "the path's start", "is": "a minimum", "energy_eV": -5.7, "lengths_Å": {"Al141–O125": 1.87, "Cl142–Al134": 2.25, "Al141–Cl142": 2.39}, "bonded_neighbours_Å": {"O125": "Al138 1.81, Al141 1.87, Al111 1.88, Al104 2.05", "Al134": "O113 1.70, O121 1.71, O132 1.81, Cl142 2.25", "Al141": "O125 1.87, O118 1.87, O132 1.87, Cl143 2.39, Cl142 2.39, Cl144 2.39", "Cl142": "Al134 2.25, Al141 2.39"}, "bader_charges_e": {"O125": -1.74, "Al134": 2.56, "Al141": 2.55, "Cl142": -0.84, "sum over the atoms from the gas": 0.03}, "gap_eV": {"r²SCAN+rVV10": 5.41, "HSE06-D3(BJ)": 6.23}, "dipole_e_Å": -0.28, "other_bonds_since_the_reactants": "O118–Al141, O132–Al141, Al138–Cl144 and Al139–Cl143 formed"}, {"state": "the path's end", "is": "no minimum, but the point to which the atoms were dragged", "energy_eV": -5.49, "lengths_Å": {"Al141–O125": 1.83, "Cl142–Al134": 2.19, "Al141–Cl142": 2.89}, "other_bonds_since_the_reactants": "O118–Al141, O132–Al141, Al138–Cl144 and Al139–Cl143 formed"}]}, "structures": {"about": "Positions in Å of the reacting groups and the atoms that hold them, with the vacuum along +z. The slab is periodic in its plane, so two bonded atoms may be printed a cell apart. The minima and saddles are r²SCAN+rVV10's.", "the path's start": "Al104 10.78 2.07 11.19; Al111 8.09 1.57 11.74; O113 15.02 2.02 12.63; O118 10.54 3.49 12.66; O121 13.20 4.21 12.55; O125 9.68 1.16 12.66; O132 12.13 1.58 12.66; Al134 13.51 2.63 13.13; Al138 9.89 -0.57 13.13; Al139 8.93 4.16 13.13; Al141 10.78 2.07 13.87; Cl142 12.65 2.70 15.21; Cl143 9.31 3.38 15.21; Cl144 10.38 0.14 15.21"}, "run_times": ["search for the step's paths with the learned potential PET-MAD and D3(BJ) (144 atoms): 2,991 s on 16 vCPUs (AMD EPYC).", "first guesses at the step's saddles with the learned potential PET-MAD and D3(BJ) (144 atoms): 439 s on 16 vCPUs (AMD EPYC).", "searches for saddles and their ends with a learned potential, and not DFT, 2 runs (144 atoms): 4 to 38 s each on one shared H100.", "relaxations with a learned potential, and not DFT, 2 runs (144 atoms): 26 to 47 s each on one shared H100.", "checks of the proposed structures with the learned potential PET-MAD and D3(BJ) (144 atoms): 45 s on 8 vCPUs (AMD EPYC).", "r²SCAN+rVV10 relaxation in our DFT code, with the learned potential PET-MAD choosing the steps, 3 runs (140 to 144 atoms): 41 to 380 s each on 16 vCPUs (AMD EPYC, Intel Xeon).", "r²SCAN+rVV10 single point in our DFT code, with a search for lower electronic states, 5 runs (140 to 144 atoms): 53 to 113 s each on 16 vCPUs (AMD EPYC, Intel Xeon, Intel Xeon 6975P-C).", "r²SCAN+rVV10 relaxation of a molecule in our DFT code, with the learned potential PET-MAD choosing the steps (4 atoms): 16 s on 8 vCPUs (AMD EPYC).", "r²SCAN+rVV10 single point of a molecule in our DFT code, with a search for lower electronic states (4 atoms): 17 s on 8 vCPUs (AMD EPYC).", "r²SCAN+rVV10 search for saddles and their ends in our DFT code, with the learned potential PET-MAD choosing the steps (144 atoms): 840 s on 16 vCPUs (AMD EPYC).", "search for the lowest product with the learned potential PET-MAD and D3(BJ) (144 atoms): 195 s on 16 vCPUs (Intel Xeon).", "rev-vdW-DF2 single point of a molecule in our DFT code, with a search for lower electronic states (4 atoms): 15 s on 8 vCPUs (AMD EPYC).", "RPBE single point of a molecule in our DFT code, with a search for lower electronic states (4 atoms): 9 s on 8 vCPUs (AMD EPYC).", "HSE06-D3(BJ) single point of a molecule in our DFT code, with a search for lower electronic states (4 atoms): 15 s on 8 vCPUs (AMD EPYC).", "ωB97M-V single point of a molecule in our DFT code, with a search for lower electronic states (4 atoms): 33 s on 8 vCPUs (AMD EPYC).", "rev-vdW-DF2 single point in our DFT code, with a search for lower electronic states, 2 runs (140 to 144 atoms): 36 to 50 s each on 16 vCPUs (AMD EPYC).", "RPBE single point in our DFT code, with a search for lower electronic states, 2 runs (140 to 144 atoms): 27 to 35 s each on 16 vCPUs (AMD EPYC).", "HSE06-D3(BJ) single point in our DFT code, with a search for lower electronic states (140 atoms): 11 s on one H200.", "ωB97M-V single point in our DFT code, with a search for lower electronic states (140 atoms): 18 s on one H200.", "HSE06-D3(BJ) single point in our DFT code, with a search for lower electronic states (144 atoms): 17 s on one H100.", "ωB97M-V single point in our DFT code, with a search for lower electronic states (144 atoms): 27 s on one H100.", "r²SCAN+rVV10 force constants by finite differences in our DFT code (4 atoms): 61 s on 8 vCPUs (AMD EPYC).", "r²SCAN+rVV10 force constants by finite differences in our DFT code, 2 runs (140 to 144 atoms): 347 to 691 s each on 16 vCPUs (AMD EPYC, Intel Xeon)."]}